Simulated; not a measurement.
{"material": "amorphous Si₄₆Ge₃₂Al₂₂ oxide", "family": "silicate glasses and oxynitrides", "design": {"base": "Si", "second": "Al", "second_percent": 22, "third": "Ge", "third_percent": 32, "fourth": null, "fourth_percent": 0, "nitrogen": 0}, "nominal_atomic_percent": {"Al": 7.61, "Ge": 11.07, "O": 65.4, "Si": 15.92}, "method": "One cell of this glass, which learned potentials quenched from the melt and DFT then relaxed. One cell's values scatter about the glass's. Springs kept the hot anions from pairing. So fast a quench leaves more disorder than a real glass has, and the composition may really crystallise or unmix. VASP then calculated the cells in r²SCAN+rVV10 at one k-point, without spin. A cell counts as relaxed if no force is over 0.15 eV/Å. A learned potential proposes how the ions follow a strain or a field, and directions in which it slides are pinned. That can leave one cell's modulus a fifth too high. The moduli are Voigt's averages, an upper bound. Neighbours are counted within 1.32 times the cation's usual distance to its three nearest anions, and their means are over the cations. The mean bond length averages each kind of bond's median. The formation energy is from the elements' crystals and molecules, whose runs had their own cutoff and k-meshes, with no correction. The electrons' responses are plain r²SCAN's. The spectrum is of independent electrons on a finer mesh, with the empty bands raised by HSE06's shift. Tauc's line is fitted where α is 30,000 to 200,000 per cm, and no gap is given where it ends well below the cells' lowest transitions. The index is at 633 nm, from ε∞ in a finite field, with that spectrum's dispersion.", "check_against_measurements": {"summary": "Against measurements on dense films and bulk glasses of oxides and oxynitrides, this method's mean error, and its root-mean-square error in a change, were: density 1% low and 5% (45 cases); Young's modulus 18% low and 21% (29 cases); index 1% high and 3% (34 cases); dielectric constant κ 3% low and 37% (76 cases); Tauc gap 13% low and 23% (31 cases, and 1 with no value). Over amorphous materials of all sorts, they were 1% high and 2% for 50 bond lengths, and 1% high and 13% for 53 coordination numbers. No formation energy or thermal conductivity was compared.", "properties": {"density": {"bar": "met", "least_change_taken_as_resolved": "12%"}, "Young's modulus": {"bar": "missed, with an error in a change of 21% (23% among films), against a bar of 11% and 64% for predicting no change", "least_change_taken_as_resolved": "26%"}, "refractive index": {"bar": "missed, with an error in a change of 4.1% among films, against a bar of 3.5% and 19% for predicting no change", "least_change_taken_as_resolved": "7%"}, "dielectric constant κ": {"bar": "missed, with an error in a change of 37% (45% among films), against a bar of 15% and 90% for predicting no change", "least_change_taken_as_resolved": "45%"}, "Tauc gap": {"bar": "missed, with an error in a change of 23%, against a bar of 9% and 39% for predicting no change", "least_change_taken_as_resolved": "26%"}, "mean bond length": {"bar": "missed, with an error in a change of 2.7% among films, against a bar of 2% and 22% for predicting no change", "least_change_taken_as_resolved": "4%"}, "mean coordination number": {"bar": "missed, with an error in a change of 13% (15% among films), against a bar of 10% and 69% for predicting no change", "least_change_taken_as_resolved": "17%"}}}, "atoms_in_the_cell": {"Al": 8, "Ge": 11, "O": 66, "Si": 16}, "density_g_per_cm3": 2.835, "youngs_modulus_gpa": 56.809, "mean_coordination": 4.057, "mean_bond_length_angstrom": 1.692, "formation_energy_ev_per_atom": -2.566, "bulk_modulus_gpa": 35.348, "shear_modulus_gpa": 23.053, "failures": [], "structure_from_the_learned_potential": {"cubic_cell_side_angstrom": 11.4, "positions_angstrom": {"Al": [[10.997, 8.407, 1.627], [3.687, 1.257, 7.06], [1.558, 10.856, 8.704], [0.782, 8.744, 6.748], [6.716, 7.087, 4.784], [3.7, 6.236, 3.451], [9.048, 8.429, 6.736], [9.78, 2.811, 7.01]], "Ge": [[3.797, 8.692, 4.884], [2.179, 8.485, 10.913], [1.201, 2.818, 8.507], [11.122, 9.699, 4.425], [7.075, 0.068, 2.671], [6.204, 4.76, 9.927], [1.315, 4.89, 10.823], [7.931, 4.015, 0.955], [5.8, 4.504, 5.359], [8.533, 10.338, 9.419], [5.57, 0.074, 9.299]], "O": [[3.536, 9.214, 0.416], [4.536, 0.212, 10.747], [2.106, 10.359, 10.288], [2.634, 4.898, 3.274], [0.065, 3.39, 7.406], [4.018, 4.048, 1.137], [6.594, 10.167, 3.699], [9.367, 3.071, 1.252], [9.999, 11.159, 10.033], [7.799, 11.199, 5.691], [0.415, 8.991, 3.068], [9.88, 9.655, 1.156], [0.246, 4.248, 0.629], [1.217, 10.148, 5.442], [2.557, 7.76, 9.376], [4.55, 3.235, 3.575], [5.491, 8.369, 4.832], [4.619, 3.97, 6.513], [4.316, 6.618, 1.872], [3.443, 8.781, 6.663], [1.85, 3.402, 10.007], [2.645, 5.883, 11.37], [0.781, 8.065, 0.354], [7.078, 5.656, 8.737], [5.123, 1.209, 8.046], [7.246, 3.647, 10.773], [1.2, 7.133, 7.17], [10.635, 2.382, 10.462], [9.543, 1.583, 8.214], [3.488, 10.245, 4.149], [9.584, 1.906, 5.554], [5.226, 5.835, 4.375], [0.168, 1.59, 1.369], [8.118, 5.712, 1.022], [8.245, 1.132, 3.431], [3.079, 11.073, 7.748], [7.264, 0.179, 9.53], [6.787, 3.586, 2.165], [5.317, 5.823, 10.979], [7.649, 8.579, 5.635], [10.615, 8.652, 5.811], [10.039, 10.991, 4.311], [7.815, 6.551, 3.586], [4.905, 3.866, 9.137], [2.526, 0.254, 1.081], [5.749, 1.205, 2.706], [0.53, 9.702, 8.11], [2.821, 7.451, 4.295], [2.905, 1.009, 5.532], [2.865, 2.735, 7.751], [8.695, 4.131, 7.225], [6.679, 3.128, 4.749], [2.951, 5.401, 8.114], [0.726, 1.065, 8.868], [8.987, 6.809, 7.295], [6.914, 5.738, 6.125], [8.818, 9.656, 7.9], [1.371, 0.34, 3.438], [5.436, 10.42, 6.292], [10.034, 7.061, 2.13], [0.721, 5.833, 9.473], [7.689, 8.214, 1.598], [7.474, 10.835, 1.124], [5.086, 9.802, 8.791], [2.333, 2.473, 2.372], [8.109, 9.166, 10.613]], "Si": [[6.056, 2.696, 3.263], [1.834, 6.56, 8.501], [8.92, 0.655, 4.852], [2.299, 11.212, 4.654], [10.43, 1.164, 9.425], [3.884, 4.115, 7.939], [10.821, 2.825, 0.618], [4.322, 9.931, 7.383], [1.569, 1.134, 2.04], [8.446, 6.872, 2.144], [3.306, 10.787, 11.39], [6.736, 9.969, 5.31], [3.342, 3.664, 2.58], [4.133, 5.61, 0.661], [8.033, 5.551, 7.413], [8.337, 9.459, 0.803]]}}, "structure_relaxed_by_dft": {"cubic_cell_side_angstrom": 11.387, "positions_angstrom": {"Al": [[10.986, 8.393, 1.615], [3.69, 1.258, 7.064], [1.556, 10.839, 8.698], [0.778, 8.739, 6.73], [6.71, 7.075, 4.788], [3.679, 6.234, 3.463], [9.042, 8.43, 6.724], [9.771, 2.813, 7.002]], "Ge": [[3.794, 8.689, 4.894], [2.185, 8.441, 10.89], [1.201, 2.823, 8.513], [11.108, 9.691, 4.404], [7.06, 0.06, 2.66], [6.19, 4.759, 9.917], [1.325, 4.901, 10.813], [7.916, 4.0, 0.951], [5.794, 4.496, 5.35], [8.536, 10.331, 9.408], [5.567, 0.077, 9.311]], "O": [[3.545, 9.171, 0.407], [4.522, 0.211, 10.753], [2.106, 10.328, 10.274], [2.614, 4.897, 3.276], [0.065, 3.386, 7.401], [3.992, 4.059, 1.129], [6.58, 10.143, 3.683], [9.354, 3.062, 1.25], [10.003, 11.145, 10.03], [7.778, 11.197, 5.663], [0.421, 8.978, 3.051], [9.861, 9.644, 1.17], [0.249, 4.25, 0.629], [1.223, 10.122, 5.431], [2.563, 7.749, 9.335], [4.54, 3.243, 3.571], [5.492, 8.366, 4.851], [4.627, 3.943, 6.51], [4.312, 6.618, 1.894], [3.446, 8.769, 6.673], [1.875, 3.411, 10.007], [2.642, 5.922, 11.365], [0.765, 8.055, 0.331], [7.06, 5.656, 8.722], [5.12, 1.211, 8.054], [7.234, 3.634, 10.754], [1.201, 7.123, 7.128], [10.637, 2.392, 10.442], [9.538, 1.577, 8.2], [3.492, 10.238, 4.143], [9.574, 1.917, 5.541], [5.206, 5.842, 4.392], [0.17, 1.586, 1.361], [8.102, 5.699, 1.017], [8.234, 1.134, 3.408], [3.081, 11.061, 7.75], [7.267, 0.184, 9.542], [6.76, 3.578, 2.151], [5.314, 5.832, 10.969], [7.65, 8.571, 5.62], [10.599, 8.645, 5.792], [10.03, 10.988, 4.311], [7.802, 6.54, 3.581], [4.888, 3.863, 9.141], [2.505, 0.212, 1.095], [5.73, 1.195, 2.706], [0.521, 9.693, 8.092], [2.805, 7.455, 4.303], [2.907, 1.006, 5.539], [2.863, 2.728, 7.749], [8.687, 4.129, 7.226], [6.677, 3.115, 4.738], [2.951, 5.395, 8.083], [0.735, 1.063, 8.87], [8.978, 6.814, 7.293], [6.913, 5.729, 6.115], [8.804, 9.67, 7.874], [1.358, 0.339, 3.446], [5.43, 10.416, 6.291], [10.024, 7.047, 2.12], [0.722, 5.827, 9.449], [7.675, 8.201, 1.594], [7.459, 10.821, 1.106], [5.093, 9.788, 8.798], [2.343, 2.454, 2.362], [8.119, 9.137, 10.591]], "Si": [[6.04, 2.688, 3.257], [1.831, 6.549, 8.461], [8.904, 0.668, 4.839], [2.298, 11.201, 4.653], [10.429, 1.163, 9.412], [3.879, 4.101, 7.93], [10.811, 2.824, 0.616], [4.327, 9.921, 7.392], [1.564, 1.121, 2.039], [8.433, 6.857, 2.138], [3.299, 10.749, 11.384], [6.72, 9.952, 5.3], [3.323, 3.665, 2.577], [4.132, 5.625, 0.668], [8.028, 5.55, 7.408], [8.322, 9.444, 0.795]]}}, "run_times": ["melt and quench on the learned potential PET-MAD-S 1.6 (with VASP's single points, to correct its pressure), 6 runs (96 to 101 atoms): 6,565 to 11,265 s each on 4 vCPUs (AMD EPYC).", "r²SCAN+rVV10 relaxation in VASP, 6 runs (96 to 101 atoms): 393 to 718 s each on 16 vCPUs (AMD EPYC, Intel Xeon).", "r²SCAN response to a field in VASP, 4 runs (96 to 101 atoms): 1,812 to 2,351 s each on 16 vCPUs (AMD EPYC).", "r²SCAN+rVV10 force constants in VASP, 4 runs (96 to 101 atoms): 1,128 to 1,766 s each on 16 vCPUs (AMD EPYC, Intel Xeon).", "r²SCAN+rVV10 elastic constants in VASP, 6 runs (96 to 101 atoms): 1,238 to 2,259 s each on 16 vCPUs (AMD EPYC, Intel Xeon).", "HSE06 levels in VASP, 4 runs (96 to 101 atoms): 144 to 275 s each on 16 vCPUs (AMD EPYC).", "r²SCAN optical spectrum in VASP, 4 runs (96 to 101 atoms): 560 to 1,076 s each on 16 vCPUs (AMD EPYC, Intel Xeon).", "r²SCAN response to a field in VASP (again, by damped steps, as the Born charges had missed their sum rule), 3 runs (96 to 101 atoms): 2,351 to 4,087 s each on 16 vCPUs (AMD EPYC)."]}